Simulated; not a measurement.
{"formula": "ScMo2Fe9", "space_group": "R-3m", "property": "relaxed structure and formation energy", "method": {"name": "r²SCAN", "program": "dft", "known_error": "On magnetic metals in our tests, it missed measured formation enthalpies by 0.08 eV per atom and volumes by 2% on average. Its competing phases and elements may have used any of our builds. Put on one zero, their energies agreed within 0.13 meV per atom in nine of ten, but about one magnetic run in fifty ended in another state."}, "notes": ["A learned potential took the relaxation's first steps, and DFT finished it. No distortion of lower symmetry was looked for, except any that an order of spins or orbitals brings, so the crystal may be unstable against one.", "The hull is built from a list of measured and predicted phases of these elements, in the same method. Most of those were relaxed by a learned potential and then loosely by DFT, which in a few left the potential's cell as it was.", "In our tests the cohesive energies of 22 transition metals missed by 0.4 eV per atom on average, and a compound carries its elements' errors in proportion.", "The states at the Fermi level are averaged over about 0.1 eV.", "A label such as Fe1 counts that element's sites, in the structure's order.", "The formation energy is relative to hcp Sc (ferromagnetic in r²SCAN, unlike the real metal; the moments lower that metal by about 40 meV per Sc atom), bcc Mo and ferromagnetic bcc Fe.", "Our list of phases has no other structure of this formula, so none was compared.", "r²SCAN puts the magnetic metals Cr, Fe and Co too low in energy beside many of their compounds, so one that has been made can seem unstable, most of all where that element is among its competing phases. In our tests, the formation energies of CoSb, Co₂P, Zr₂Co, HfCo₂, FeGe, FeSi and Cr₃Si lay about 0.1 to 0.2 eV per atom above measured ones, but those of Pt's alloys with Cr or Fe (CrPt₃, FePt, FePt₃ and Fe₃Pt) lay about as far below.", "r²SCAN can give a metal moments that are too large, or that the real one lacks, and can choose the wrong order."], "structure": {"cell": {"a": 4.827, "c": 23.631}, "sites": [["Sc", "3a", 0, 0, 0], ["Mo", "6c", 0, 0, 0.1478], ["Fe", "3b", 0, 0, 0.5], ["Fe", "6c", 0, 0, 0.3332], ["Fe", "18h", 0.1655, 0.8345, 0.2481]], "relaxed_in": "r²SCAN", "before_relaxation": {"source": "a calculated one from the Alexandria database", "space_group": "R-3m", "cell": {"a": 4.754, "c": 23.382}, "sites": [["Sc", "3a", 0, 0, 0], ["Mo", "6c", 0, 0, 0.143], ["Fe", "3b", 0, 0, 0.5], ["Fe", "6c", 0, 0, 0.3336], ["Fe", "18h", 0.1642, 0.8358, 0.2467]]}}, "values": {"formation_energy_eV_per_atom": 0.085, "energy_above_hull_meV_per_atom": 127, "cohesive_energy_eV_per_atom": 4.69, "band_gap_eV": 0.0, "states_at_fermi_level_per_eV_per_atom": 0.63, "unenhanced_sommerfeld_coefficient_mJ_per_K2_per_mol_of_atoms": 1.48, "density_g_per_cm3": 7.73, "volume_Å3_per_atom": 13.25, "magnetic_order": "ferromagnetic", "kind_of_order_is_decided_in_this_method": true, "net_moment_μB_per_formula_unit": 20.32, "dimensions_of_bonding": 3, "is_polar": false, "nearest_neighbours_Å": {"Fe–Fe": 2.38, "Mo–Fe": 2.74, "Sc–Fe": 2.79}, "neighbours": {"Sc": "18 Fe (6 at 2.79 and 12 at 3.14 Å) and 2 Mo at 3.49 Å", "Mo": "12 Fe (3 at 2.74, 3 at 2.82 and 6 at 2.83 Å), 3 Mo at 2.93 Å and 1 Sc at 3.49 Å", "Fe1": "6 Fe at 2.38 Å and 6 Mo at 2.82 Å [icosahedron]", "Fe2": "9 Fe (3 at 2.44, 3 at 2.46 and 3 at 2.79 Å) and 3 Sc at 2.79 Å", "Fe3": "7 Fe at 2.38 to 2.46 Å, 3 Mo (1 at 2.74 and 2 at 2.83 Å) and 2 Sc at 3.14 Å [icosahedron]"}, "lowest_mixture_of_other_formulas": [{"formula": "Fe", "share_of_atoms": 0.431}, {"formula": "Sc6Fe23", "space_group": "Fm-3m", "share_of_atoms": 0.403, "formation_energy_eV_per_atom": -0.105, "structure_is_by_analogy": true}, {"formula": "Mo", "share_of_atoms": 0.167}], "energy_above_that_mixture_meV_per_atom": 127}, "run_times": {"relaxation_and_ground_state": ["The learned potential PET-OMat, first guess at the structure, which DFT may not use (12 atoms): 8 s on 4 vCPUs (AMD EPYC).", "r²SCAN single point, 2 runs (12 atoms, spin-polarised): 41 s (64 k-points) and 45 s (256 k-points, light settings) on 4 vCPUs.", "r²SCAN relaxation, 3 runs (12 atoms, 256 k-points, spin-polarised): from 18 s (7 steps) to 50 s (8 steps) on 16 vCPUs, summing to 88 s.", "r²SCAN single point, 8 runs (12 atoms, 256 k-points, light settings): from 15 s to 43 s (spin-polarised) on 4 vCPUs, summing to 3.8 min.", "r²SCAN single point, 8 runs (spin-polarised): from 13 s (12 atoms, 256 k-points, light settings) to 32 s (24 atoms, 128 k-points, light settings) on 16 vCPUs, summing to 2.6 min.", "r²SCAN single point with band energies (12 atoms, 500 k-points, bands at 154 k-points, spin-polarised): 49 s on 16 vCPUs (Intel Xeon).", "Together these used 1.7 vCPU-hours."]}}